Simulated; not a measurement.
{"formula": "BaPdCuSi", "space_group": "R3m", "property": "Bader charges", "method": {"name": "r²SCAN, with Bader's analysis of the density", "program": "our DFT code", "known_error": "In our tests on over 100 crystals, our DFT code's and VASP's mean charges of an element differed by 0.01 e in the median, and by about 0.3 e at most, in perchlorates, where our DFT code's match a calculation with all the electrons."}, "notes": ["A Bader charge is not an oxidation state: in a salt it's usually smaller, and in an alloy it also counts how the atoms share the space.", "Our own script averages the atoms' charges, and gives any maximum of the density on a bond between two like atoms of a non-metal or metalloid to those atoms.", "Electrons between the atoms, as in an electride, count as an atom's unless the density has a maximum there."], "values": {"mean_charges_e": {"Ba": 1.23, "Pd": -0.89, "Cu": -0.19, "Si": -0.15}, "mean_basin_volumes_Å3": {"Ba": 28.7, "Pd": 22.4, "Cu": 16.6, "Si": 21.0}}, "structure": {"cell": {"a": 4.258, "c": 16.945}, "sites": [["Ba", "3a", 0, 0, 0], ["Pd", "3a", 0, 0, 0.1915], ["Cu", "3a", 0, 0, 0.8121], ["Si", "3a", 0, 0, 0.502]], "relaxed_in": "r²SCAN", "starting_structure": "a calculated one from the Alexandria database"}, "ground_state": {"method": "r²SCAN", "program": "our DFT code", "energy_above_hull_meV_per_atom": 96, "magnetic_order": "none"}, "run_times": {"this_property": ["Our DFT code, r²SCAN single point with Bader charges (4 atoms, 2,560 k-points): 32 s on 4 vCPUs (Intel Xeon)."]}}